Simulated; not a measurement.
{"formula": "ScTi2Al2", "space_group": "P4/mbm", "property": "Bader charges", "method": {"name": "r²SCAN, with Bader's analysis of the density", "program": "our DFT code", "known_error": "In our tests on over 100 crystals, our DFT code's and VASP's mean charges of an element differed by 0.01 e in the median, and by about 0.3 e at most, in perchlorates, where our DFT code's match a calculation with all the electrons."}, "notes": ["A Bader charge is not an oxidation state: in a salt it's usually smaller, and in an alloy it also counts how the atoms share the space.", "Our own script averages the atoms' charges, and gives any maximum of the density on a bond between two like atoms of a non-metal or metalloid to those atoms.", "Electrons between the atoms, as in an electride, count as an atom's unless the density has a maximum there.", "The remaining notes are on the crystal's structure and ground state.", "r²SCAN can give a metal moments that are too large, or that the real one lacks, and can choose the wrong order."], "structure": {"cell": {"a": 7.489, "c": 3.261}, "sites": [["Sc", "2a", 0, 0, 0], ["Ti", "4h", 0.1728, 0.6728, 0.5], ["Al", "4g", 0.3753, 0.8753, 0]], "relaxed_in": "r²SCAN", "starting_structure": "a calculated one from the Alexandria database"}, "values": {"mean_charges_e": {"Sc": 1.28, "Ti": 0.69, "Al": -1.33}, "mean_basin_volumes_Å3": {"Sc": 13.6, "Ti": 15.3, "Al": 23.6}}, "ground_state": {"method": "r²SCAN", "program": "our DFT code", "energy_above_hull_meV_per_atom": 76, "magnetic_order": "antiferromagnetic"}, "run_times": {"this_property": ["Our DFT code, r²SCAN single point with Bader charges (20 atoms, 250 k-points, spin-polarised): 69 s on 16 vCPUs (Intel Xeon)."]}}